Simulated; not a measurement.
{"step": "Ru(acac)3* → Ru(acac)2* + acac*", "covered_by": "H*, 8 in the cell, or 5.0 a nm²", "abbreviations": {"acac": "acetylacetonate, C5H7O2"}, "face": "Ru(0001)", "about": "Part of a network of reactions for the thermal atomic layer deposition of Ru on itself. The slab was cut from the crystal at rev-vdW-DF2's lattice (a = 2.711, c = 4.276 Å), and is 6.4 Å thick, with its lowest 50% of atoms held. In rev-vdW-DF2's tests of this slab with Cl, CO and an adatom, a finer k-mesh than the energies' moved an energy of adsorption by up to 0.01 eV (0.5%), a wider cell (where the site was the same) by 0.01 eV (0.6%), and more held layers by 0.07 eV (3.3%), where the percentages are of those energies' mean size.", "method": "Plane-wave PAW DFT in our DFT code. rev-vdW-DF2 made the structures and vibrations, from starts that learned potentials proposed, and r²SCAN+rVV10, optB88-vdW and RPBE are single points on those structures. optB88-vdW is close kin to rev-vdW-DF2, so their agreement shows little. RPBE has no dispersion, so it binds large fragments too weakly, to the slab and to each other. A star marks what is adsorbed. Energies are electronic, with no zero-point energy unless they say so. PET-MAD ran with D3 dispersion. The slab is Ru100, with its lowest 50 atoms held, in a cell of 1.59 nm² by 27.5 Å, with a dipole correction. Its k-mesh is 2×2 shifted for structures and 3×3 shifted for energies, which are extrapolated from a Gaussian smearing of 0.2 eV. Each energy had a search for lower electronic states. rev-vdW-DF2's also tested for a magnet, and the other methods have spin only where it found one. In a bond or a structure the slab's atoms are marked (s) and the layer's (l), and z is from the slab's highest atom under the layer alone. Atoms count as bonded within 1.22 times the sum of their covalent radii plus 0.1 Å, and hollows of different stacking aren't told apart. Wavenumbers are with the slab held still, so by the reduced mass the stretch of a bond to one of its atoms is too low, by up to about half where that atom is much the lighter. The layer is held still too, so the stretch of a heavy atom's bond to one of its light atoms can be several times too low. The layer's copies are spectators, and whatever the equation names is added to them. Every structure has that same count, which stay whole on the slab but are arranged anew, and its energy is taken against the layer alone, as its own search arranged it, which needn't be the lowest way. What is added can squeeze the spectators into the rest of a small cell, which can cost more than on a wide face at this coverage. Only a metal atom that is added, bare or in a complex, may bond to spectators, and not if one of its ligands is their like. Any other bond to one counts as another species, and so as another step. Whether such a layer would form, or last at a process's temperature, isn't tested here. Each reactant and product is at its lowest found, in a cell of its own with the whole layer. But Ru(acac)3* was sought by landing the free molecule, so a lower form may lie behind a barrier. A path may pass through such a form, and the values still count from the given one.", "the_layer_alone_in_rev-vdW-DF2": {"copies_by_their_bonds": {"H to 3 Ru": 8}}, "search": "The learned potential PET-MAD began 32 scans, tried tops in 48 further arrangements of the spectators, and refined the lowest. DFT tried 3 of its lowest paths, and a lower one may exist. Moves between sites, of the spectators too, are taken to be faster than the step.", "known_errors": ["Against 15 barriers of small molecules on Ru, Rh, Ir and NiAl, derived from measurements (three are those of functionals that match molecular beams, one of them RPBE), the mean absolute error was 0.41 eV (46% of the mean size) in rev-vdW-DF2, 0.50 (55%) in r²SCAN+rVV10, 0.35 (39%) in optB88-vdW and 0.16 (18%) in RPBE. On average rev-vdW-DF2 put the 7 from the gas 0.56 eV (77%) too low, the 5 splittings on the surface 0.29 eV (31%) too low and the 3 recombinations 0.28 eV (22%) too high. In rev-vdW-DF2, 29 differences between them of over 0.2 eV (0.87 on average) were 58% off, and 86% had the right sign. So rev-vdW-DF2 missed our pass mark (0.2 eV and 25%, with differences under 50% off and 85% right in sign). RPBE met it. Trends between faces are barely tested. No measured case had a halogen, a precursor or a large ligand, or was on Mo or a silicide.", "In all 26 whole reactions that were checked against tabulated enthalpies (of metal halides, carbonyls and RuO₄), all four methods put the way from the gaseous precursor to the film too far uphill, by a mean 1.6 to 1.9 eV a molecule (47% to 57% of the mean size). Their spread doesn't show this error, and how it's shared among the steps is unknown.", "That check is of clean faces. Among spectators only two values were checked, water's binding among O on Ru and CO's barrier to burning among O on Rh (with 0.44 of a layer, against the measured 0.5), and the mean absolute error was 0.18 eV (20% of the mean size) in rev-vdW-DF2, 0.33 (37%) in r²SCAN+rVV10, 0.18 (21%) in optB88-vdW and 0.27 (30%) in RPBE. These are too few for a pass.", "A lower arrangement may exist. A fragment that is no step's reactant has seldom had such a start.", "Of 161 random states and tops on covered faces, a search twice as long from another seed found one lower by over 0.1 eV for 29 (18%), by 1.12 eV at most, and only a higher one for 25. It found one for 1 of the 2 that had none.", "In 14 random cases with no spin in the narrower cells, VASP's r²SCAN+rVV10 gave the saddles' heights over their two ends within 0.008 eV of this program's on average (1.0% of their mean size), and 0.04 eV at worst."], "outcome": "The top is a saddle that was converged on DFT's forces, with a negative curvature along its mode. DFT relaxations from its two sides gave the structures before and after it. Those could stop at 0.05 eV/Å, so either may be a shelf and no true minimum. It's the highest point of a path of several stages, not all of which DFT followed. The reactants are still whole on both sides of this saddle, so it only changes how they're bound. A further search went on from there towards the products, and its top lies 0.34 eV lower in rev-vdW-DF2.", "top_above_the_reactants_eV": {"covered": {"rev-vdW-DF2": 0.23, "r²SCAN+rVV10": 0.32, "optB88-vdW": 0.19, "RPBE": 0.24, "range": "0.13 eV, 53% of their mean size (0.13 eV without RPBE)"}, "clean": {"rev-vdW-DF2": 0.41, "r²SCAN+rVV10": 0.45, "optB88-vdW": 0.37, "RPBE": 0.32}}, "top_above_the_free_molecule_eV": {"covered": {"rev-vdW-DF2": -2.72, "r²SCAN+rVV10": -3.23, "optB88-vdW": -2.7, "RPBE": 1.6, "range": "4.83 eV, 188% of their mean size (0.53 eV without RPBE)", "signs": "differ, but only by RPBE's"}, "clean": {"rev-vdW-DF2": -2.89, "r²SCAN+rVV10": -3.43, "optB88-vdW": -2.86, "RPBE": 1.33}}, "rise_of_the_top_from_the_clean_face_eV": {"rev-vdW-DF2": 0.17, "r²SCAN+rVV10": 0.19, "optB88-vdW": 0.15, "RPBE": 0.27, "range": "0.12 eV, 62% of their mean size (0.04 eV without RPBE)", "signs": "agree"}, "rates": {"about": "By transition-state theory, at kT/h over the highest in free energy of the top and the two sides, with no tunnelling, diffusion or count of equivalent paths. Where two fragments meet, a constant is per site, and is to be multiplied by both coverages. The adsorbate's atoms vibrate harmonically on a rigid slab, with imaginary modes and those under 50 cm⁻¹ raised to that, which understates the entropy of what is loosely bound. They leave out the layer's own vibrations and the entropy of its arrangements. The products apart have no energy here, so no rise to them is counted.", "°C": [200, 300, 400], "forward": {"rev-vdW-DF2_zero_point_change_to_the_top_eV": 0.0, "rev-vdW-DF2_prefactor_over_the_top_at_300_°C_per_s": "1.9e+12", "log10_rate_constant_per_s": {"rev-vdW-DF2": [9.8, 10.3, 10.6], "r²SCAN+rVV10": [8.8, 9.4, 9.9], "optB88-vdW": [10.2, 10.6, 10.8], "RPBE": [9.7, 10.1, 10.5], "range": [1.4, 1.2, 0.9], "range_without_RPBE": [1.4, 1.2, 0.9]}}, "from_the_gas": {"about": "Of an ideal gas that is trapped at every collision, and then either leaves or takes this step, on 15 sites a nm². It assumes a free way to where the path begins, which may be a ready hole in the layer, so the real chance may be orders of magnitude lower.", "collisions_per_site_and_s_at_10_Pa": [4000.0, 3700.0, 3400.0], "log10_chance_per_collision_if_the_way_in_is_free": {"rev-vdW-DF2": [0.0, 0.0, 0.0], "r²SCAN+rVV10": [0.0, 0.0, 0.0], "optB88-vdW": [0.0, 0.0, 0.0], "RPBE": [-27.3, -24.4, -22.3], "range": [27.3, 24.4, 22.3], "range_without_RPBE": [0.0, 0.0, 0.0]}}}, "in_rev-vdW-DF2": {"apart": {"Ru(acac)3*": "C to 1 Ru (×5); O to 1 Ru (×3)"}, "along_the_path": {"before": {"eV_against_the_top_on_the_structures_mesh": -0.2, "parting_Ru1–O43_Å": 2.06, "bonded": "Ru to 1 Ru; C to 1 Ru (×5); O to 1 Ru (×3)"}, "top": {"eV_against_the_top_on_the_structures_mesh": 0.0, "parting_Ru1–O43_Å": 2.08, "bonded": "Ru to 1 Ru; C to 1 Ru (×5); O to 1 Ru (×3)"}, "after": {"eV_against_the_top_on_the_structures_mesh": -0.44, "parting_Ru1–O43_Å": 2.19, "bonded": "Ru to 3 Ru; C to 1 Ru (×6); O to 1 Ru (×2); O to 2 Ru"}}, "at_the_top": {"bonds_to_the_slab_Å": {"Ru1–Ru(s)": [2.81], "C6–Ru(s)": [2.16], "O7–Ru(s)": [2.01], "C8–Ru(s)": [2.28], "C34–Ru(s)": [2.2], "O35–Ru(s)": [2.07], "C36–Ru(s)": [2.34], "C38–Ru(s)": [2.23], "O43–Ru(s)": [2.13]}, "own_bonds_Å": {"C2–C6": 1.52, "Ru1–O7": 2.1, "C6–O7": 1.43, "C6–C8": 1.5, "C8–C10": 1.44, "C10–C11": 1.51, "Ru1–O15": 2.02, "C10–O15": 1.28, "C16–C20": 1.51, "Ru1–O21": 2.02, "C20–O21": 1.28, "C20–C22": 1.4, "C22–C24": 1.4, "C24–C25": 1.5, "Ru1–O29": 2.01, "C24–O29": 1.28, "C30–C34": 1.51, "C34–O35": 1.39, "C34–C36": 1.47, "C36–C38": 1.44, "C38–C39": 1.52, "Ru1–O43": 2.08, "C38–O43": 1.39}, "bader_charge_e": -1.21, "bader_charges_e": {"Ru1": 1.32, "C2": 0.03, "C6": 0.32, "O7": -0.95, "C8": -0.15, "C10": 0.75, "C11": 0.01, "O15": -1.09, "C16": 0.02, "C20": 0.73, "O21": -1.05, "C22": -0.05, "C24": 0.72, "C25": 0.02, "O29": -1.04, "C30": 0.03, "C34": 0.41, "O35": -0.98, "C36": -0.11, "C38": 0.43, "C39": 0.03, "O43": -1.02}, "work_function_eV": {"the_layer_alone": 5.3, "with_it": 3.83}, "wavenumbers_cm-1": "42i 27 49 58 70 80 84 92 93 111 131 149 157 164 172 181 186 192 194 201 213 226 232 237 249 255 265 270 274 279 291 300 312 318 367 383 396 411 415 431 442 454 505 510 532 554 564 570 596 604 633 639 660 670 763 764 768 802 803 852 892 927 933 937 944 977 988 995 998 1001 1003 1009 1010 1013 1017 1049 1059 1126 1152 1178 1180 1183 1251 1265 1332 1335 1340 1345 1346 1347 1360 1388 1391 1393 1398 1404 1407 1413 1415 1417 1420 1424 1428 1430 1447 1456 1511 1522 2862 2905 2919 2922 2934 2951 2952 2976 2981 2983 2993 3009 3010 3011 3013 3017 3030 3042 3051 3051 3114", "to_the_nearest_spectators_Å": ["H12–H(l) 2.52", "H41–H(l) 2.86", "H4–H(l) 2.93"], "structure_Å": "Ru1 0.00 0.00 2.62; C2 2.20 3.27 3.05; H3 1.85 2.95 4.04; H4 2.30 4.37 3.04; H5 3.19 2.83 2.85; C6 1.20 2.85 1.99; O7 1.24 1.45 1.74; C8 -0.19 3.40 2.16; H9 -0.17 4.47 2.39; C10 -1.21 2.73 2.91; C11 -2.36 3.53 3.46; H12 -2.35 4.57 3.12; H13 -2.31 3.50 4.56; H14 -3.32 3.06 3.17; O15 -1.24 1.49 3.22; C16 -1.22 -2.41 6.00; H17 -1.31 -3.40 5.52; H18 -2.23 -1.99 6.08; H19 -0.79 -2.55 7.00; C20 -0.35 -1.52 5.15; O21 -0.88 -1.15 4.03; C22 0.93 -1.18 5.61; H23 1.26 -1.60 6.55; C24 1.78 -0.28 4.96; C25 3.14 0.05 5.53; H26 3.91 -0.30 4.83; H27 3.29 -0.43 6.51; H28 3.25 1.14 5.63; O29 1.52 0.36 3.88; C30 -3.04 -3.31 2.97; H31 -4.03 -3.03 2.58; H32 -2.91 -2.82 3.95; H33 -3.01 -4.40 3.09; C34 -1.96 -2.84 2.01; O35 -2.03 -1.48 1.74; C36 -0.63 -3.45 2.13; H37 -0.69 -4.46 2.56; C38 0.73 -2.96 2.12; C39 1.76 -3.77 2.89; H40 2.77 -3.59 2.48; H41 1.56 -4.84 2.85; H42 1.77 -3.42 3.94; O43 1.14 -1.64 2.03; Ru(s) 0.31 1.03 0.01; Ru(s) 1.69 3.43 -0.03; Ru(s) -1.00 3.42 0.03; Ru(s) -2.34 -3.60 -0.02; Ru(s) -1.07 -1.23 -0.08; Ru(s) 0.36 -3.64 0.03; Ru(s) 1.69 -1.34 -0.01; H(l) -3.70 5.00 1.04; H(l) 0.37 -6.72 1.05; H(l) 4.37 5.01 1.06"}}, "notes": ["On the clean face, the reactants are still whole on both sides of the saddle, so it only changes how they're bound.", "In RPBE the reactant lies above the free molecule at this structure, so barriers and rates from that state mean little there."], "doubts": ["The barrier to getting through the layer from the gas has no estimate here, and may be what limits this step."], "run_times": ["a search for a fragment's layers with the learned potential PET-MAD (138 atoms): 2,236 s on 16 vCPUs (AMD EPYC).", "anneals by molecular dynamics, and relaxations with a learned potential, and not DFT (108 atoms): 97 s on one shared H100.", "relaxations with a learned potential, and not DFT (108 atoms): 1 s on one shared H100.", "rev-vdW-DF2 relaxation of a slab in our DFT code, 5 runs (108 atoms): 61 to 85 s each on 16 vCPUs (AMD EPYC).", "rev-vdW-DF2 single point on a slab in our DFT code, with a search for lower electronic states, 3 runs (108 atoms): 52 to 972 s each on 16 vCPUs (AMD EPYC).", "a search for a fragment's poses with the learned potential PET-MAD (143 atoms): 813 s on 16 vCPUs (AMD EPYC).", "a search for a step's saddles with the learned potential PET-MAD, 3 runs (143 to 151 atoms): 2,295 to 5,160 s each on 16 vCPUs (AMD EPYC, Intel Xeon).", "a search for a fragment's poses among spectators with the learned potential PET-MAD (151 atoms): 598 s on 16 vCPUs (AMD EPYC).", "rev-vdW-DF2 search for a saddle and its ends in our DFT code, with the learned potential PET-MAD choosing the steps, 2 runs (151 atoms): 2,859 to 3,936 s each on 16 vCPUs (AMD EPYC, Intel Xeon).", "r²SCAN+rVV10 single point on a slab in our DFT code, with a search for lower electronic states, 2 runs (108 to 151 atoms): 416 to 546 s each on 16 vCPUs (AMD EPYC).", "optB88-vdW single point on a slab in our DFT code, with a search for lower electronic states, 2 runs (108 to 151 atoms): 87 to 221 s each on 16 vCPUs (AMD EPYC).", "RPBE single point on a slab in our DFT code, with a search for lower electronic states, 2 runs (108 to 151 atoms): 66 to 108 s each on 16 vCPUs (AMD EPYC).", "a run of our DFT code that needed more memory (151 atoms): 1,209 s on 16 vCPUs (Intel Xeon).", "rev-vdW-DF2 single point on a slab in our DFT code, with a search for lower electronic states (151 atoms): 544 s on 32 vCPUs (AMD EPYC).", "rev-vdW-DF2 force constants of an adsorbate by finite differences in our DFT code, 8 runs (151 atoms): 1,144 to 3,332 s each on 16 vCPUs (AMD EPYC, Intel Xeon)."]}